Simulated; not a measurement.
{"material": "amorphous C₉₀B₅N₅ at 3.092 g/cm³", "nominal_atomic_percent": {"B": 5.0, "C": 90.0, "N": 5.0}, "how_its_cells_were_made": "Learned potentials (NEPs) cooled 6 melts of about 100 atoms (starting temperature 5000 to 6000 K) at 43 to 210 K/ps, at the stated density. Of several coolings of each, the amorphous one of lowest energy was annealed by the learned potential PET-MAD. The amorphous ones were 6 from NEP89. VASP, in r²SCAN+rVV10 without spin, then relaxed each glass's atoms at 0 K. Springs hindered gas molecules from forming while it was hot. The density is an input. So fast a quench leaves far more dangling bonds than a real film has, and the composition may really crystallise or unmix.", "cell": "Number 6 of 6. One cell's values scatter about the glass's.", "atoms_in_the_cell": {"B": 5, "C": 90, "N": 5}, "structure": {"method": "A learned potential's quench, last relaxed in r²SCAN+rVV10 by our DFT code.", "cubic_cell_side_angstrom": 8.65, "positions_angstrom": {"B": [[4.77, 6.4, 2.99], [3.56, 2.45, 6.46], [4.88, 8.21, 1.34], [3.36, 0.16, 2.89], [8.12, 8.28, 8.62]], "C": [[3.94, 0.05, 5.89], [8.4, 4.88, 7.88], [0.71, 6.12, 8.23], [0.19, 1.95, 2.17], [1.09, 0.55, 5.47], [5.18, 4.19, 4.46], [6.26, 5.82, 6.17], [5.91, 4.21, 8.44], [7.87, 6.45, 1.73], [7.38, 0.63, 7.77], [3.5, 1.63, 3.69], [2.16, 5.72, 7.75], [3.78, 1.69, 0.73], [3.63, 4.39, 4.33], [4.03, 0.15, 7.41], [5.18, 2.3, 7.12], [3.29, 7.41, 5.52], [8.3, 4.76, 6.35], [3.78, 4.05, 6.88], [0.95, 0.17, 0.51], [0.5, 3.74, 8.62], [5.87, 5.3, 3.51], [6.15, 1.65, 6.12], [0.64, 1.06, 3.19], [1.52, 8.48, 7.75], [2.13, 7.74, 2.85], [1.46, 0.93, 6.73], [7.33, 2.11, 2.2], [7.39, 3.73, 5.71], [2.12, 6.37, 3.66], [5.6, 2.8, 3.87], [4.05, 6.35, 5.85], [3.39, 5.01, 5.76], [6.29, 1.46, 1.57], [7.31, 5.47, 4.11], [2.76, 2.98, 3.71], [5.49, 1.54, 4.79], [2.25, 3.3, 2.25], [5.94, 4.36, 5.87], [4.0, 6.15, 0.57], [1.39, 2.89, 4.55], [0.29, 4.27, 1.4], [0.92, 5.5, 3.27], [7.17, 8.33, 4.38], [2.93, 4.39, 8.12], [0.72, 7.72, 5.15], [7.88, 1.9, 7.52], [8.24, 6.28, 3.28], [8.36, 7.3, 6.14], [1.98, 3.26, 8.31], [1.97, 6.84, 5.13], [4.27, 1.52, 7.9], [5.8, 0.13, 4.03], [7.74, 3.98, 4.17], [4.01, 1.42, 5.15], [5.17, 3.94, 1.11], [6.44, 0.3, 6.67], [4.9, 2.39, 1.51], [2.33, 2.4, 0.91], [0.32, 7.4, 7.54], [1.26, 5.33, 1.81], [0.68, 6.48, 1.12], [8.48, 7.64, 3.85], [2.93, 8.02, 7.98], [3.12, 6.7, 8.3], [2.0, 2.35, 6.94], [6.28, 4.42, 2.25], [3.33, 5.49, 3.26], [2.71, 4.75, 1.96], [1.04, 4.54, 6.01], [0.94, 1.49, 4.42], [4.61, 2.29, 2.94], [0.71, 8.32, 2.89], [7.26, 7.75, 1.09], [5.2, 8.14, 6.7], [3.72, 4.73, 0.8], [2.02, 5.56, 6.11], [5.27, 3.81, 7.15], [0.72, 3.31, 2.41], [6.83, 3.22, 3.11], [0.54, 3.93, 3.76], [1.21, 7.81, 1.58], [7.33, 8.3, 5.72], [7.36, 2.42, 6.32], [5.28, 6.71, 6.4], [7.64, 5.98, 5.79], [0.05, 2.38, 8.52], [7.45, 4.98, 1.41], [7.1, 4.8, 8.64], [0.89, 1.6, 0.84]], "N": [[4.76, 6.77, 1.46], [6.2, 0.06, 1.31], [3.72, 0.37, 1.34], [4.82, 8.06, 3.49], [1.4, 3.22, 5.92]]}}, "density": {"method": "It's an input.", "g_per_cm3": 3.09}, "pressure": {"method": "The static pressure at that density, in r²SCAN+rVV10 by our DFT code.", "known_error": "It was within 1.5 GPa of VASP's in 19 films. It depends on the quench, and isn't a prediction of a deposited film's stress.", "gpa": 4.7}, "thermal_conductivity": {"method": "Calculated by the harmonic theory of Allen and Feldman, in r²SCAN+rVV10 without spin, by our plane-wave PAW DFT code. That relaxed the cell's atoms again at its volume, to 0.003 eV/Å, and found its force constants by perturbation theory, at 500 eV and the k-point (¼, ¼, ¼). They were interpolated to 4×4×4 wavevectors. The long-ranged forces of the Born charges are left out in this cell, where the filled and empty levels at that k-point, which may be a defect's, lie within 0.5 eV, and the levels there are smeared by 0.05 eV. A mode's diffusivity sums its couplings to the others by the heat flux, and we gave that sum's delta function a Gaussian's standard deviation of 3 meV, which is four spacings of the lower half of the modes. The modes have Bose–Einstein statistics, and the structure is frozen at every temperature. Anharmonicity, the long free paths of sound waves, any electrons' heat and a film's interfaces are left out.", "known_error": "It failed its check, and can read far too low. For 17 films of silicon nitride, silicon and carbon at room temperature, it gave a median 0.7 of the measured value, and 0.4 to 1.0 for eight in ten. It told them apart no better than one constant does. Hydrogenated silicon came out at a third of the measured value, and a bulk diamond-like carbon at under a tenth. Three carbon films read 0.8 to 1.5 at room temperature, and 0.4 to 0.9 at 100 K.", "cautions": ["Some of these results are doubtful; see the notes after them."], "at_300_k_w_per_m_k": 2.21, "along_x_y_and_z_at_300_k_w_per_m_k": [2.1, 2.46, 2.06], "by_temperature_w_per_m_k": {"100 K": 0.468, "150 K": 0.917, "200 K": 1.39, "250 K": 1.83, "300 K": 2.21, "400 K": 2.79, "500 K": 3.17, "600 K": 3.43}, "notes_on_the_results": {"cautions": ["In this cell, halving or doubling the Gaussian changes the value at 300 K by 17%.", "In this cell, halving or doubling the Gaussian changes the value at 100 K by 51%."]}}, "run_times": ["r²SCAN+rVV10 relaxation, perturbation theory and Allen–Feldman sums in our DFT code (100 atoms): 274 s on 16 vCPUs (AMD EPYC)."]}